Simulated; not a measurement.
{"property": "core-level binding energies and their shifts (XPS)", "surface": "Si(100)-(2×1), with one Cl on each dimer atom", "species": "ZnMe2 (dimethylzinc), after a reaction on the surface. It is split into CH3ClZn (with Cl from the slab, with no bond to the surface) and CH3 (bonded to the surface's Si). Within the adsorbate 1 Zn–C bond opened. Within the slab 1 Si–Cl bond opened.", "structure_from": "r²SCAN+rVV10 in our DFT code relaxed it, after a search with a learned potential. That search was for the whole adsorbate and met this product on the way, so other products may lie lower, and the barrier to it wasn't calculated. In that functional it lies at -1.16 eV from the clean slab and the free adsorbate.", "series": ["Core levels of the products of the adsorption of ZnMe2 on Si(100), changing how the surface is ended"], "slab": "The slab was cut from the bulk crystal, with 7 atomic layers and an H-capped back. The lowest 2 layers and their H are held. Here its cell has 56 Si, 22 H, 8 Cl, Zn and 2 C in all, on 1.18 nm², which makes 0.85 of the added species per nm².", "definition": "A binding energy is the energy that takes one electron out of that atom's core shell, with the other electrons relaxed and the nuclei held, as in the main line of an X-ray photoelectron spectrum (XPS). It counts from the clean face's vacuum level, with the substrate's own lines held where they are on the clean face, as spectra are aligned in practice. A measured spectrum counts from the sample's Fermi level, and so lies several eV lower, so it's the distances between the lines here, the substrate's included, that compare with one. A shift is this line less the other, so that a positive one is a higher binding energy. Its initial-state part is the change in the depth of the shell's Kohn–Sham level without a hole, and its final-state part is the rest, which is negative where the hole is better screened. Satellites, multiplets and vibrations are left out.", "method": "Plane-wave PAW DFT in VASP 6.6.1, in r²SCAN, HSE06 and PBEsol, all on that one structure, with a cutoff of 450 eV, real-space projectors, Gaussian smearing of 0.05 eV, a shifted 2×2 mesh, and the Coulomb kernel cut off across the vacuum. The PAW files are Si_GW, H, Cl_GW, Zn and C. Each energy is the difference of two self-consistent total energies, with and without the hole (ΔSCF). The hole is spherical and has no spin, and the rest of the core is frozen. The runs have no spin. The electron leaves the slab. Our own classical correction turns the thin slab, with a hole in every cell, into a thick solid with one hole. It treats the hole as a charge in a layered dielectric (after Komsa and Pasquarello, Phys. Rev. Lett. 110, 095505, 2013), whose permittivity is the slab's own answer to a field in r²SCAN. With a hole the bands' fillings are held, with few or no empty bands, so VASP's warnings of too few bands and of their order are expected. The energy is minimised until a step gains under 3 meV, or for at most 16 steps (twice, if those still gain over 30), in PBEsol from the ground state's orbitals, and then in each other functional from the last one's. That aims at the state which grows out of the ground state, though where the hole pulls an empty level down, electrons can drift into it. HSE06 took one point of that mesh, plus r²SCAN's change from there to the whole mesh. Charges are Bader's, from critic2, and count the hole's own. They're only a rough guide to a shift, since a hole makes its atom's basin swell, and the border between two atoms of one element moves easily. So a species' gain of Bader electrons overstates what the hole draws from the slab, most of all where its atom is bonded to the surface. A bond here is a distance within about 0.4 Å of the sum of two covalent radii.", "scale": "The calculation gives only differences, so each functional is made to match one measured line of each element, which no shift depends on: Zn 2p3/2 at 1021.8 eV from the Fermi level in zinc (as given by the X-Ray Data Booklet), with HSE06 made to match r²SCAN on ZnMe2 gas instead; C 1s at 290.84 eV in CH4 gas (as given by Wang and Chong, 2025); Si 2p3/2 at 107.1 eV in SiH4 gas (our estimate from the 107.3 eV that Ozaki et al., 2016 give for Si 2p, which we take for the doublet's centre); Cl 2p3/2 at 207.39 eV in HCl gas (as given by Beach, 1985). ", "known_errors": "Our lab check was on bare and ended faces of Si, Ge, diamond and SiC, small organic molecules on Si and Ge, and bare III–V faces. r²SCAN missed 31 measured shifts between two lines of one element in one sample by 0.12 eV on average, or 25% of their mean size (HSE06 by 0.12 eV and PBEsol by 0.14 eV), and by 0.6 at most, and had the right sign in 24 of the 25 of 0.2 eV or more. It missed 6 distances between lines of unlike elements by 0.17 eV on average, or 0.06% (HSE06 by 0.16 eV and PBEsol by 0.24 eV), and by 0.3 at most. In a change of those from one species or surface to another it missed by 0.23 eV, or 25% of the changes' mean size. That met our own marks. It had no case like this one, with such a species on this sort of substrate, so these values' errors may be larger. The scale of Zn is set in a metallic crystal, and carries over to other materials less well. On such scales r²SCAN's binding energies of gases were off from measurements by -0.1 to +0.1 eV for Sn, -1.2 to -0.3 eV for Ti, -1.1 to -0.3 eV for Cr, +0.3 to +0.4 eV for Fe and +0.2 to +0.9 eV for Co (at most 0.3%), and no other element was tested. A distance between such a line and another element's has that error too, and shifts between like compounds should be surer. On the molecules by which we chose the PAW files, r²SCAN's shifts differed on average from those of all-electron PySCF, whose whole core relaxes, by 0.14 eV for Zn (6%; 3 molecules; 0.29 eV in the final-state part alone), 0.05 eV for C (1%; 10 molecules; 0.03 eV in the final-state part alone), 0.18 eV for Si (7%; 6 molecules; 0.11 eV in the final-state part alone) and 0.09 eV for Cl (3%; 7 molecules; 0.03 eV in the final-state part alone). In tests on a few insulators and semiconductors, a line moved by 0.03 eV on average and 0.16 at most with the holes twice as far apart, at the same coverage (21 holes, in PBEsol); by 0.03 eV on average and 0.10 at most with a thicker slab (9 holes, in PBEsol); by 0.01 eV on average and 0.08 at most with a finer k-mesh (15 holes, in PBEsol); by 0.03 eV on average and 0.13 at most with a cutoff of 600 eV and exact projectors (9 holes, in r²SCAN). No shift of a surface species from a free molecule was checked against measurements, and such a one also has the error of the face's vacuum level. The lines are for this coverage, and include the field of the species in the other cells. In three PBEsol tests outside metals, a quarter of the coverage moved a line by 0.14 to 0.37 eV, or 14 to 27% of the species' change to the vacuum level. A line also depends on its structure: bonds 0.02 Å shorter moved one molecule's Hf 4f by 0.22 eV.", "substrate": {"about": "Its own lines are of a hole on one atom near the clean slab's middle, which is only 6 Å under its outermost atoms, moved by their initial-state shifts to the mean of that element's atoms there.", "binding_energy_eV": {"Si 2p3/2": {"r²SCAN": 104.93, "HSE06": 105.07, "PBEsol": 105.01}}, "standard_deviation_of_those_atoms'_levels_in_r²SCAN_eV": {"Si": 0.14}, "electronic_permittivity_in_the_slab's_middle_in_r²SCAN": 11.3, "change_of_the_vacuum_level_from_the_clean_face's_in_r²SCAN_eV": -0.14}, "lines": [{"line": "Zn 2p3/2", "atom": "Zn1", "which_is": "Zn in CH3Zn, bonded to C, and to Cl of the surface", "atoms_like_it_with_itself": 1, "bond_lengths_ang": {"C": [1.9], "surface Cl": [2.09]}, "height_over_the_clean_face's_outermost_heavy_atom_ang": 2.6, "binding_energy_eV": {"r²SCAN": 1028.51, "HSE06": 1028.56, "PBEsol": 1028.39}, "shifts": [{"from": "free ZnMe2's Zn bonded to 2 C", "eV": {"r²SCAN": -0.18, "HSE06": -0.13, "PBEsol": -0.26}, "initial-state_part_in_r²SCAN_eV": 0.97, "final-state_part_in_r²SCAN_eV": -1.15}], "in_r²SCAN": {"bader_charge_without_and_with_the_hole_e": [0.89, 1.46], "species'_gain_of_bader_electrons_with_the_hole": 0.28, "correction_for_the_hole's_images_already_included_eV": 3.4}}, {"line": "C 1s", "atom": "C2", "which_is": "C in CH3, bonded to 3 H, and to Si of the surface", "atoms_like_it_with_itself": 1, "bond_lengths_ang": {"H": [1.09, 1.09, 1.09], "surface Si": [1.88]}, "height_over_the_clean_face's_outermost_heavy_atom_ang": -0.1, "binding_energy_eV": {"r²SCAN": 289.24, "HSE06": 289.3, "PBEsol": 289.2}, "shifts": [{"from": "free ZnMe2's C bonded to 3 H and Zn", "eV": {"r²SCAN": -0.32, "HSE06": -0.26, "PBEsol": -0.49}, "initial-state_part_in_r²SCAN_eV": 1.61, "final-state_part_in_r²SCAN_eV": -1.93}], "in_r²SCAN": {"bader_charge_without_and_with_the_hole_e": [-0.75, -1.44], "species'_gain_of_bader_electrons_with_the_hole": 0.32, "correction_for_the_hole's_images_already_included_eV": 2.8}}, {"line": "C 1s", "atom": "C3", "which_is": "C in CH3Zn, bonded to 3 H and Zn", "atoms_like_it_with_itself": 1, "bond_lengths_ang": {"H": [1.09, 1.09, 1.09], "Zn": [1.9]}, "height_over_the_clean_face's_outermost_heavy_atom_ang": 2.6, "binding_energy_eV": {"r²SCAN": 289.16, "HSE06": 289.15, "PBEsol": 289.25}, "shifts": [{"from": "free ZnMe2's C bonded to 3 H and Zn", "eV": {"r²SCAN": -0.4, "HSE06": -0.41, "PBEsol": -0.44}, "initial-state_part_in_r²SCAN_eV": 0.92, "final-state_part_in_r²SCAN_eV": -1.32}], "in_r²SCAN": {"bader_charge_without_and_with_the_hole_e": [-0.29, -1.2], "species'_gain_of_bader_electrons_with_the_hole": 0.23, "correction_for_the_hole's_images_already_included_eV": 3.4}}, {"line": "Si 2p3/2", "atom": "Si4", "which_is": "surface Si bonded to 3 Si, and to C of the species", "atoms_like_it_with_itself": 1, "bond_lengths_ang": {"Si": [2.36, 2.36, 2.41], "species C": [1.88]}, "height_over_the_clean_face's_outermost_heavy_atom_ang": -1.9, "binding_energy_eV": {"r²SCAN": 105.08, "HSE06": 105.22, "PBEsol": 105.14}, "shifts": [{"from": "the substrate's own line", "eV": {"r²SCAN": 0.16, "HSE06": 0.15, "PBEsol": 0.13}, "initial-state_part_in_r²SCAN_eV": -0.07, "final-state_part_in_r²SCAN_eV": 0.23}], "in_r²SCAN": {"bader_charge_without_and_with_the_hole_e": [0.94, -0.65], "correction_for_the_hole's_images_already_included_eV": 2.57}}, {"line": "Cl 2p3/2", "atom": "Cl5", "which_is": "surface Cl bonded to Zn of the species", "atoms_like_it_with_itself": 1, "bond_lengths_ang": {"species Zn": [2.09]}, "height_over_the_clean_face's_outermost_heavy_atom_ang": 2.7, "binding_energy_eV": {"r²SCAN": 204.16, "HSE06": 204.14, "PBEsol": 204.21}, "in_r²SCAN": {"bader_charge_without_and_with_the_hole_e": [-0.59, 0.12], "correction_for_the_hole's_images_already_included_eV": 3.42}}], "agreement_of_the_functionals": {"shifts_whose_sign_they_agree_on": 4, "shifts_whose_sign_they_disagree_on": 0, "their_mean_span": "0.11 eV, or 40% of the shifts' mean size"}, "clean_face's_top_atoms'_binding_energies_in_r²SCAN_eV": ["Cl bonded to Si, 0.0 Å deep: 204.56", "Si bonded to Cl and 3 Si, 1.9 Å deep: 105.80", "Si bonded to 4 Si, 3.2 Å deep: 104.85"], "structure": {"about": "In Å, with z along the outward normal. The atoms with lines are numbered, and the rest of the species and the slab's nearest atoms follow.", "cell_ang": [[10.872, 0.0, 0.0], [0.0, 10.872, 0.0], [0.0, 0.0, 25.0]], "atoms": ["Zn1 0.00 0.00 0.00", "C2 1.41 -1.30 -2.71", "C3 1.31 1.37 0.00", "Si4 1.86 -1.74 -4.48", "Cl5 -1.43 -1.52 0.06", "H 1.51 1.69 -1.03", "H 2.25 1.01 0.44", "H 0.97 2.24 0.57", "H 2.30 -0.93 -2.18", "H 1.02 -2.18 -2.19", "H 0.65 -0.52 -2.72", "Si 2.78 0.02 -5.75", "Si 0.09 -2.67 -5.76", "Si 3.56 -3.45 -4.55", "Cl -1.38 1.50 -2.61", "Cl 1.35 4.21 -2.61", "Cl -1.33 -3.95 -2.63", "Cl 4.08 1.45 -2.62", "Cl 4.08 -3.96 -2.61", "Si 1.37 -3.97 -7.24", "Si 4.08 -1.25 -7.24"]}, "run_times": ["the ground state of a slab in VASP, in PBEsol and then r²SCAN, with its answer to a field (89 atoms): 814 s on 16 vCPUs (AMD EPYC).", "the ground state of a slab in VASP, in PBEsol and then r²SCAN and then HSE06 (89 atoms): 906 s on 16 vCPUs (AMD EPYC).", "a core hole of a slab in VASP, in PBEsol and then r²SCAN, 5 runs (89 atoms): 274 to 355 s each on 16 vCPUs (AMD EPYC).", "a core hole of a slab in VASP, in PBEsol and then r²SCAN and then HSE06, 5 runs (89 atoms): 328 to 828 s each on 16 vCPUs (AMD EPYC, Intel Xeon)."]}